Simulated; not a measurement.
{"material": "amorphous Sb₁₆Te₆₄Se₂₀", "nominal_atomic_percent": {"Sb": 16.0, "Se": 20.0, "Te": 64.0}, "how_its_cells_were_made": "A learned potential (a NEP) cooled 6 melts of about 100 atoms (starting temperature 1200 K) at 0.7 K/ps, under 0.3 GPa, and another, PET-MAD, annealed them. VASP, in r²SCAN+rVV10 without spin, then relaxed each glass's atoms and volume at 0 K. The melts were cooled under a load, which was chosen to bring six trial glasses near their measured densities. So fast a quench leaves more disorder than a real glass has, and the composition may really crystallise or unmix.", "cell": "Number 4 of 6. One cell's values scatter about the glass's.", "atoms_in_the_cell": {"Sb": 16, "Se": 20, "Te": 64}, "structure": {"method": "A learned potential's quench, last relaxed in r²SCAN+rVV10 by our DFT code.", "cubic_cell_side_angstrom": 15.044, "positions_angstrom": {"Sb": [[13.74, 8.96, 7.37], [1.08, 7.42, 10.44], [8.75, 0.17, 6.64], [7.97, 12.68, 10.65], [0.91, 14.68, 13.73], [6.68, 9.54, 14.63], [12.93, 7.29, 0.98], [5.54, 1.42, 5.11], [12.2, 2.66, 14.57], [5.03, 14.72, 8.7], [5.2, 13.91, 12.91], [7.85, 2.82, 15.0], [13.25, 7.08, 12.54], [5.39, 5.87, 0.0], [1.79, 0.75, 6.07], [7.81, 7.19, 11.9]], "Se": [[5.95, 7.92, 1.54], [2.89, 9.22, 10.87], [7.43, 14.84, 4.24], [6.84, 15.03, 11.19], [14.88, 6.68, 4.51], [7.88, 5.35, 14.35], [2.43, 5.78, 1.74], [14.32, 9.37, 9.83], [14.08, 1.06, 12.78], [11.64, 5.72, 14.1], [2.11, 0.86, 3.47], [13.02, 9.11, 14.16], [13.77, 1.11, 8.08], [12.21, 0.18, 0.63], [4.07, 14.38, 6.07], [3.25, 2.99, 6.64], [6.84, 1.83, 7.35], [9.02, 8.7, 13.7], [5.47, 7.84, 12.92], [5.98, 11.56, 11.97]], "Te": [[6.38, 5.45, 9.34], [2.4, 8.25, 1.87], [3.49, 11.33, 14.41], [1.36, 14.86, 9.42], [7.05, 14.16, 0.04], [0.38, 11.48, 7.4], [12.37, 6.01, 8.0], [14.85, 11.36, 1.13], [4.28, 6.52, 5.04], [11.26, 9.14, 4.51], [9.95, 2.13, 12.65], [3.21, 12.82, 9.81], [5.97, 9.21, 5.89], [10.22, 12.49, 2.78], [14.71, 0.78, 2.35], [13.32, 4.93, 3.6], [2.63, 1.04, 11.68], [10.16, 4.69, 11.46], [11.42, 11.43, 11.61], [6.11, 11.5, 2.69], [1.5, 6.55, 7.79], [2.71, 4.27, 4.39], [10.33, 3.39, 1.63], [0.9, 3.94, 8.65], [10.29, 14.59, 9.22], [11.83, 1.78, 9.6], [13.72, 4.59, 10.22], [2.08, 8.71, 14.08], [5.11, 2.29, 13.53], [0.51, 6.1, 13.99], [10.41, 8.21, 1.97], [14.02, 2.96, 6.18], [6.12, 3.76, 2.22], [14.78, 3.42, 1.57], [8.63, 7.8, 7.72], [4.59, 9.4, 8.78], [3.69, 1.77, 0.76], [1.04, 3.27, 12.65], [3.09, 5.21, 11.92], [8.05, 5.35, 3.46], [5.1, 14.6, 1.95], [2.33, 12.3, 1.71], [2.39, 9.48, 6.92], [11.36, 10.63, 7.45], [3.99, 10.62, 4.4], [10.12, 11.06, 0.41], [13.35, 13.13, 10.69], [10.1, 0.49, 2.12], [12.15, 1.42, 4.67], [0.38, 12.3, 12.34], [9.9, 13.02, 13.32], [11.91, 13.15, 6.31], [10.0, 2.63, 5.84], [10.74, 7.7, 9.61], [8.03, 10.6, 4.48], [8.74, 3.94, 9.19], [4.6, 3.52, 10.23], [14.75, 8.99, 2.97], [6.9, 12.79, 7.87], [7.58, 9.36, 9.96], [10.52, 6.69, 5.57], [0.79, 12.83, 5.03], [6.57, 5.19, 5.76], [13.1, 12.49, 3.83]]}}, "density": {"method": "The volume that VASP's r²SCAN+rVV10 gave after the learned potential's quench.", "known_error": "It was about 4% under the measured density in 32 chalcogenide glasses and films.", "g_per_cm3": 5.7}, "thermal_conductivity": {"method": "Calculated by the harmonic theory of Allen and Feldman, in r²SCAN+rVV10 without spin, by our plane-wave PAW DFT code. That relaxed the cell's atoms again at its volume, to 0.003 eV/Å, and found its force constants by perturbation theory, at 300 eV and Γ. They were interpolated to 4×4×4 wavevectors. The long-ranged forces of the Born charges are left out in this cell, where the filled and empty levels at that k-point, which may be a defect's, lie within 0.5 eV, and the levels there are smeared by 0.05 eV. A mode's diffusivity sums its couplings to the others by the heat flux, and we gave that sum's delta function a Gaussian's standard deviation of 0.26 meV, which is four spacings of the lower half of the modes. The modes have Bose–Einstein statistics, and the structure is frozen at every temperature. Anharmonicity, the long free paths of sound waves, any electrons' heat and a film's interfaces are left out.", "known_error": "It usually reads low, and it failed its check on changes. For about 35 chalcogenide glasses and films at room temperature, it gave a median of about 0.75 of the measured value, and 0.6 to 1.15 for eight in ten. Most bulk selenides read about 0.7, as did Ge₂Sb₂Te₅, the best-measured film, while one laboratory's films and two Te-rich glasses mostly read high. It followed the changes among bulk Ge–Ga–Se glasses, but among like tellurides it did worse than assuming none. Other temperatures are unchecked, and many such glasses soften or crystallise below 600 K.", "cautions": ["Some of these results are doubtful; see the notes after them."], "at_300_k_w_per_m_k": 0.154, "along_x_y_and_z_at_300_k_w_per_m_k": [0.164, 0.136, 0.163], "by_temperature_w_per_m_k": {"100 K": 0.146, "150 K": 0.151, "200 K": 0.153, "250 K": 0.154, "300 K": 0.154, "400 K": 0.155, "500 K": 0.155, "600 K": 0.155}, "notes_on_the_results": {"cautions": ["In this cell, some interpolated modes away from Γ are imaginary, and are left out."]}}, "run_times": ["r²SCAN+rVV10 relaxation, perturbation theory and Allen–Feldman sums in our DFT code (100 atoms): 3,474 s on 16 vCPUs (AMD EPYC)."]}